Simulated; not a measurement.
{"formula": "La2MgPtO6", "space_group": "P2_1/c", "property": "lattice thermal conductivity", "of": {"temperature_K": 600}, "method": {"name": "the phonons' Boltzmann equation with three-phonon, four-phonon and isotope scattering, and wave-like tunnelling between branches, on forces from r²SCAN", "program": "The DFT code, phono3py 4.13 and FourPhonon 1.3, with our own scripts for the force constants", "known_error": "In our test of r²SCAN near 300 K on 7 crystals with such strongly damped phonons, it was typically a factor of 1.4 from the measured value, and mostly too low."}, "notes": ["The crystal is taken as perfectly ordered, and any mixing of its elements on one kind of site, as in a solid solution, would usually lower the conductivity, and greatly if their masses differ widely.", "The conductivity is a mean over directions, for the perfect lattice as it is at 0 K, whether or not that survives to this temperature.", "The force constants were fitted to the forces in 70 randomly displaced supercells, with Born charges found by perturbation theory with r²SCAN.", "The strongest bonds set the cubic forces' share, which says little of a loosely held atom.", "The carriers' medians are weighted by the heat that each mode carries, and that of the free path needn't be the product of the other two. These medians follow whichever modes still carry the heat, so more scattering can raise them.", "Branches are counted from the lowest at each wavevector.", "The phonons' mesh has 315 wavevectors, and a listed mode's share of the heat is that of all its equivalent wavevectors together. The modes nearest Γ also stand for the longer waves that the mesh misses, so their shares, and those of the lowest frequencies, depend on the mesh.", "Tunnelling between branches is in the conductivity, and is left out of the shares of the heat and of the medians.", "The grains' walls are taken to scatter every phonon. The values by axis within one grain have the bulk crystal's tunnelling.", "Wavevectors q are in the reciprocal axes of the conventional cell.", "The values leave out spin–orbit coupling.", "The remaining notes are on the crystal's structure and ground state.", "In our tests on compounds of Rh, Ir, Pd, Pt or Au with oxygen or a halogen, the gap in r²SCAN was typically 30 to 50% narrower than HSE06's, which may itself be too wide."], "caution": "Some of these results are doubtful; see the notes after them.", "structure": {"cell": {"a": 5.589, "b": 5.642, "c": 9.692, "beta": 125.23}, "sites": [["La", "4e", 0.2589, 0.0414, 0.7498], ["Mg", "2a", 0, 0, 0], ["Pt", "2d", 0.5, 0, 0.5], ["O", "4e", 0.1695, 0.0187, 0.2519], ["O", "4e", 0.2567, 0.7087, 0.0443], ["O", "4e", 0.3372, 0.2129, 0.0446]], "relaxed_in": "r²SCAN", "starting_structure": "a calculated one from the Open Quantum Materials Database"}, "values": {"conductivity_W_per_m_K": 2.6, "conductivity_by_axis_W_per_m_K": {"a": 2.8, "b": 2.3, "c": 2.8}, "principal_conductivities_W_per_m_K": [2.3, 2.7, 2.8], "isotopically_pure_conductivity_W_per_m_K": 2.6, "conductivity_in_100_nm_grains_W_per_m_K": 2.1, "conductivity_by_axis_within_one_100_nm_grain_W_per_m_K": {"a": 2.2, "b": 2.0, "c": 2.2}, "frequency_below_which_heat_is_carried_in_100_nm_grains_cm-1": {"50%": 62, "90%": 217}, "percent_of_heat_by_the_lowest_three_branches_in_100_nm_grains": 72, "lattice_thermal_diffusivity_mm2_per_s": 0.84, "isochoric_heat_capacity_MJ_per_m3_K": 3.11, "heat_carriers": {"median_free_path_nm": 24, "median_speed_km_per_s": 2.8, "median_lifetime_ps": 7.0, "percent_of_heat_capacity_that_carries_half_the_heat": 0.44}, "frequency_below_which_heat_is_carried_cm-1": {"50%": 53, "90%": 155}, "percent_of_heat_by_frequency_cm-1": {"0 to 50": 49, "50 to 100": 35, "100 to 150": 5, "150 to 200": 3, "200 to 250": 0, "250 to 300": 1, "300 to 350": 1, "350 to 400": 1, "over 400": 5}, "percent_of_heat_by_branch": {"1": 27, "2": 25, "3": 27, "4": 2, "5": 3, "6": 1, "7 to 60": 15}, "modes_that_carry_the_most_heat": [{"branch": 3, "at": "q = (1/9, 0, −1/45)", "equivalent_wavevectors": 2, "frequency_cm-1": 42, "speed_km_per_s": 5.4, "lifetime_ps": 21, "percent_of_heat": 5.1}, {"branch": 3, "at": "q = (1/9, 0, −2/9)", "equivalent_wavevectors": 2, "frequency_cm-1": 46, "speed_km_per_s": 5.4, "lifetime_ps": 17, "percent_of_heat": 4.5}, {"branch": 3, "at": "q = (1/9, 1/7, −2/9)", "equivalent_wavevectors": 4, "frequency_cm-1": 66, "speed_km_per_s": 5.0, "lifetime_ps": 7.0, "percent_of_heat": 2.8}, {"branch": 3, "at": "q = (0, 1/7, 1/5)", "equivalent_wavevectors": 4, "frequency_cm-1": 64, "speed_km_per_s": 4.7, "lifetime_ps": 7.1, "percent_of_heat": 2.5}, {"branch": 3, "at": "q = (1/9, 1/7, −1/45)", "equivalent_wavevectors": 4, "frequency_cm-1": 62, "speed_km_per_s": 5.0, "lifetime_ps": 6.2, "percent_of_heat": 2.5}, {"branch": 3, "at": "q = (0, 0, 1/5)", "equivalent_wavevectors": 2, "frequency_cm-1": 49, "speed_km_per_s": 5.6, "lifetime_ps": 8.5, "percent_of_heat": 2.4}, {"branch": 2, "at": "q = (0, 0, 1/5)", "equivalent_wavevectors": 2, "frequency_cm-1": 27, "speed_km_per_s": 3.1, "lifetime_ps": 28, "percent_of_heat": 2.4}, {"branch": 3, "at": "q = (0, 1/7, 0)", "equivalent_wavevectors": 2, "frequency_cm-1": 42, "speed_km_per_s": 4.6, "lifetime_ps": 11, "percent_of_heat": 2.3}], "heat_capacity_weighted_anharmonic_linewidth_percent_of_frequency": 4.9, "cubic_forces_at_classical_thermal_displacements_percent_of_harmonic": 22, "four_phonon_percent_of_heat_carrying_phonons_scattering": 10, "tunnelling_percent_of_conductivity": 20}, "ground_state": {"method": "r²SCAN", "program": "dft", "energy_above_hull_meV_per_atom": 0, "magnetic_order": "none"}, "notes_on_the_results": {"notes": ["The direction of the lowest principal value lies along b.", "The conductivity would be 9% higher without four-phonon scattering, and unchanged in the relaxation-time approximation.", "Our own correction for the longest sound waves, which phono3py's mesh samples poorly, gives 15% of the conductivity.", "Tunnelling isn't calculated again for the mean values without four-phonon scattering, with one isotope of each element and in grains, but is held at 0.53 W/(m K).", "By the fitted force constants, the lowest optical mode at Γ is 81 cm⁻¹, with 84% of its kinetic energy on La; and the lowest mode of the waves that double the cell, at q = (0, 0, 1/2), is 59 cm⁻¹, moving the atoms mostly along a, with 59% of its kinetic energy on La, 25% on Pt and 13% on O.", "At 600 K its phonons are strongly damped. Heat then also shifts their frequencies, which is left out, and can change the value by a third or more.", "A separate calculation of its harmonic spectrum, by frozen waves, found no imaginary mode at its own wavevectors."]}, "run_times": {"this_property": ["Drawing of randomly displaced supercells: 2 s on 4 vCPUs (AMD EPYC).", "r²SCAN single point, 74 runs: from 9 s (60 atoms, 6 k-points) to 39 s (60 atoms, 12 k-points) on 16 vCPUs, summing to 23 min.", "r²SCAN DFPT permittivity and Born charges with their ground state (20 atoms, 75 k-points, further k-points of its own for the field's response): 23 s on 16 vCPUs (AMD EPYC).", "phono3py and FourPhonon, phonon Boltzmann transport with three-phonon scattering and randomly sampled four-phonon processes, after a fit of force constants to given forces (20 atoms, 315 three-phonon q-points): 5.1 min on 16 vCPUs (Intel Xeon).", "Together these used 7.6 vCPU-hours."]}}